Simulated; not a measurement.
{"formula": "Sc2Ni17", "space_group": "R-3m", "property": "plasma frequency and Fermi velocity", "method": {"name": "r²SCAN", "program": "The DFT code and BoltzTraP2 26.3.1", "known_error": "In our tests on 28 metals, its plasma frequencies missed the measured ones by 13% in the median and were mostly too high, most of all in the magnets Fe and FeSn, at 1.7 and 2.6 times the measured."}, "notes": ["BoltzTraP2 interpolated the bands from 2128 irreducible k-points. The sums over the Fermi surface are at 300 K, without spin–orbit coupling. The plasma frequency is Drude's, unscreened. All electrons are taken to have one mean free path λ, which isn't calculated. Correlations that make electrons heavier are left out.", "These are the figures of the magnetic order that is given, and can change much with that order.", "The remaining notes are on the crystal's structure and ground state.", "r²SCAN can give a metal moments that are too large, or that the real one lacks, and can choose the wrong order."], "caution": "The crystal's structure or ground state is in some doubt; see the notes after the results.", "structure": {"cell": {"a": 8.09, "c": 11.844}, "sites": [["Sc", "6c", 0, 0, 0.3384], ["Ni", "6c", 0, 0, 0.0997], ["Ni", "9d", 0.5, 0, 0.5], ["Ni", "18f", 0.2989, 0, 0], ["Ni", "18h", 0.1652, 0.8348, 0.487]], "relaxed_in": "r²SCAN", "starting_structure": "a calculated one from the Alexandria database"}, "values": {"plasma_frequency_eV": 3.32, "rms_fermi_velocity_1e5_m_per_s": 2.11, "resistivity_times_mean_free_path_1e-16_ohm_m2": 13.5, "lowest_plasma_frequency_eV": 3.23, "highest_plasma_frequency_eV": 3.49, "resistivity_times_mean_free_path_along_best_axis_1e-16_ohm_m2": 12.2, "resistivity_times_mean_free_path_along_worst_axis_1e-16_ohm_m2": 14.2, "spin_polarisation_of_current_percent": 49}, "ground_state": {"method": "r²SCAN", "program": "dft", "energy_above_hull_meV_per_atom": 35, "magnetic_order": "ferromagnetic"}, "notes_on_the_results": {"notes": ["The plasma frequency is 3.23 eV in the ab plane and 3.49 along c, with a root mean square of 3.32.", "The resistivity times λ is 14.2 × 10⁻¹⁶ Ω m² in the ab plane and 12.2 along c, with a harmonic mean of 13.5.", "The mean plasma frequency is 2.86 eV for the majority spin and 1.68 eV for the minority spin, which add in squares. In these sums the two spins have 0.15 and 0.96 states per eV and atom, with root-mean-square velocities of 4.93 and 1.15 × 10⁵ m/s. With one relaxation time, the current's spin polarisation is 49%, in favour of the majority spin.", "The remaining notes are on the crystal's structure and ground state.", "Another structure of this formula, one built by analogy with a form of Lu₂Ni₁₇, in space group P6_3/mmc, lies 6 meV per atom below the crystal."]}, "run_times": {"this_property": ["r²SCAN single point with band energies, 25 runs (19 atoms, 500 k-points, spin-polarised): from 59 s (bands at 50 k-points) to 2.9 min (bands at 160 k-points) on 16 vCPUs (Intel Xeon), summing to 45 min.", "BoltzTraP2, band interpolation and Boltzmann transport, 5 runs (19 atoms): from 6 s (28 bands, 110 irreducible k-points) to 44 s (28 bands, 2,128 irreducible k-points) on 4 vCPUs (AMD EPYC), summing to 82 s.", "Together these used 12 vCPU-hours."]}}